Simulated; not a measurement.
{"formula": "Ni6In2N", "space_group": "Fm-3m", "property": "relaxed structure and formation energy", "method": {"name": "r²SCAN", "program": "dft", "known_error": "On alloys and other crystals with few anions or none in our tests, it missed measured formation enthalpies by 0.05 eV per atom and volumes by 1.5% on average. Its competing phases and elements may have used any of our builds. Put on one zero, their energies agreed within 0.13 meV per atom in nine of ten, but about one magnetic run in fifty ended in another state."}, "notes": ["A learned potential took the relaxation's first steps, and DFT finished it. No distortion of lower symmetry was looked for, except any that an order of spins or orbitals brings, so the crystal may be unstable against one.", "The hull is built from a list of measured and predicted phases of these elements, in the same method. Most of those were relaxed by a learned potential and then loosely by DFT, which in a few left the potential's cell as it was.", "In our tests the cohesive energies of 22 transition metals missed by 0.4 eV per atom on average, and a compound carries its elements' errors in proportion.", "The states at the Fermi level are averaged over about 0.1 eV.", "Our list of phases has no other structure of this formula, so none was compared."], "values": {"formation_energy_eV_per_atom": -0.111, "energy_above_hull_meV_per_atom": 16, "cohesive_energy_eV_per_atom": 4.28, "band_gap_eV": 0.0, "states_at_fermi_level_per_eV_per_atom": 0.47, "unenhanced_sommerfeld_coefficient_mJ_per_K2_per_mol_of_atoms": 1.11, "density_g_per_cm3": 9.27, "volume_Å3_per_atom": 11.86, "magnetic_order": "none", "dimensions_of_bonding": 3, "is_polar": false, "nearest_neighbours_Å": {"Ni–N": 1.89, "Ni–In": 2.66}, "neighbours": {"Ni": "1 N at 1.89 Å, 8 Ni (4 at 2.65 and 4 at 2.67 Å) and 4 In at 2.66 Å", "In": "12 Ni at 2.66 Å [cuboctahedron]", "N": "6 Ni at 1.89 Å [NNi₆ octahedron]"}, "shortest_distances_of_other_pairs_Å": {"In–In": 3.77}, "lowest_mixture_of_other_formulas": [{"formula": "Ni3InN", "space_group": "Pm-3m", "share_of_atoms": 0.556, "formation_energy_eV_per_atom": -0.138, "structure_is_from": "the Materials Project"}, {"formula": "NiIn", "space_group": "P6/mmm", "share_of_atoms": 0.222, "formation_energy_eV_per_atom": -0.222, "structure_is_from": "the Materials Project"}, {"formula": "Ni", "share_of_atoms": 0.222}], "energy_above_that_mixture_meV_per_atom": 16}, "structure": {"cell": {"a": 7.531}, "sites": [["Ni", "24e", 0.2511, 0, 0], ["In", "8c", 0.25, 0.25, 0.25], ["N", "4a", 0, 0, 0]], "relaxed_in": "r²SCAN", "before_relaxation": {"source": "a calculated one from the Alexandria database", "space_group": "Fm-3m", "cell": {"a": 7.606}, "sites": [["Ni", "24e", 0.2511, 0, 0], ["In", "8c", 0.25, 0.25, 0.25], ["N", "4a", 0, 0, 0]]}}, "notes_on_the_results": {"notes": ["The formation energy is relative to ferromagnetic fcc Ni, tetragonal In and N₂ molecules.", "The relaxed crystal is itself among the listed phases, one from Alexandria.", "No lower state came from starting with parallel spins."]}, "run_times": {"relaxation_and_ground_state": ["The learned potential PET-OMat, first guess at the structure, which DFT may not use (9 atoms): 11 s on 4 vCPUs (AMD EPYC).", "r²SCAN single point, 5 runs (9 atoms): from 7 s (7×7×7 k-mesh, light settings) to 11 s (1,024 k-points) on 4 vCPUs (AMD EPYC), summing to 44 s.", "r²SCAN relaxation (9 atoms, 7×7×7 k-mesh, 7 steps): 11 s on 4 vCPUs (AMD EPYC).", "r²SCAN single point with band energies (9 atoms, 432 k-points, bands at 83 k-points): 15 s on 4 vCPUs (AMD EPYC).", "Together these used 5.4 vCPU-minutes."]}}